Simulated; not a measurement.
{"formula": "Cs2Al2Sb2O7", "space_group": "P-3m1", "property": "large polarons", "method": {"name": "r²SCAN, by Fröhlich's model and Feynman's solution of it, from the band masses, the Born charges and the vibrations at Γ", "program": "dft", "known_error": "In our tests on six simple semiconductors and halides, the electrons' coupling lay within 20% of the value that follows from measurements in five (listed by Devreese, arXiv:cond-mat/0004497) and was half of it in CuCl (whose measured phonon we took from memory), and holes, edges of d or f bands and compounds of Pb, Bi or Po weren't tested."}, "notes": ["Spin–orbit coupling is left out. Where an edge is made of the levels of Sb, other than s levels, it can change that carrier's mass severalfold, and the other values change with the mass.", "Masses are in electron masses, at the polar phonons' energy from each band edge, and α is the Fröhlich coupling. The model leaves out short-range forces, which can trap a carrier whatever its α.", "Here k is in the reciprocal vectors of the cell that is given.", "The remaining notes are on the crystal's structure and ground state.", "The gap in r²SCAN is typically 20 to 30% too narrow, by our tests."], "structure": {"cell": {"a": 5.726, "c": 8.96}, "sites": [["Cs", "2d", "1/3", "2/3", 0.4024], ["Al", "2c", 0, 0, 0.1906], ["Sb", "2d", "1/3", "2/3", 0.8546], ["O", "1a", 0, 0, 0], ["O", "6i", 0.1671, 0.8329, 0.7372]], "relaxed_in": "r²SCAN", "starting_structure": "a calculated one from the Materials Project"}, "values": {"electron_frohlich_coupling": 3.09, "electron_polaron_binding_meV": 127, "electron_polaron_mass_m_e": 1.5, "hole_frohlich_coupling": 11.7, "hole_polaron_binding_meV": null, "hole_polaron_mass_m_e": null, "mean_longitudinal_polar_phonon_meV": 40}, "ground_state": {"method": "r²SCAN", "program": "dft", "energy_above_hull_meV_per_atom": 0, "magnetic_order": "none"}, "notes_on_the_results": {"notes": ["ε∞ is 3.05 and ε₀ is 6.60, and 1/ε∞ − 1/ε₀, as a mean over directions, is 0.175. The longitudinal polar modes that screen most lie between 14 and 100 meV. One mean stands for them only roughly.", "Electrons, at K: the conductivity mass is 0.75, and α uses ⟨√m⟩² = 0.75. Summed over the polar modes, α is 3.09, and with a mean phonon of 39 meV the length √(ħ/2mω) is 11.3 Å. The polaron is bound by 127 meV, and its mass is 1.5.", "Holes, at a point near k = (0.2, 0.18, 0.02): the conductivity mass is 9.0, and α uses ⟨√m⟩² = 11. Summed over the polar modes, α is 11.65, and with a mean phonon of 39 meV the length √(ħ/2mω) is 3.0 Å. The polaron is bound by 671 meV, and its mass is 3200. With the band's anisotropy, the coupling adds to the polaron's mass, to first order, as α = 14.89 would in a round band. By direction and band, the masses run from about 4.4 to 46 or more, so one mass stands for them only roughly. The polaron's binding and mass count as no value, since so strongly coupled a carrier may well trap itself and hop, which a large polaron's model doesn't describe.", "Each band within 0.12 eV of an edge is calculated out to 0.4 Å⁻¹ from it, and interpolated smoothly between the calculated directions. The conductivity mass is from the carriers' mean squared speed in those bands, by Boltzmann's weights. Their kT is set to two fifths of the phonons' energy, so that a parabolic band's current would be carried at that energy.", "For the coupling and the range of masses, a band is taken as a parabola in each direction, which understates α and the polaron's mass where it flattens further out. Where it doesn't reach the phonons' energy, the parabola is fitted where it comes nearest to that, and is rough. In the coupling, a split-off band counts by its Boltzmann factor at 300 K, or is left out if it's over 0.04 eV away and flat in some direction. A polaron's mass is the conductivity mass times the factor that Feynman's whole solution gives for the ellipsoid that best fits its band."]}, "run_times": {"this_property": ["r²SCAN DFPT Γ-point phonons, permittivity and Born charges with their ground state (13 atoms, 48 k-points, further k-points of its own for the field's response): 22 s on 16 vCPUs (AMD EPYC).", "r²SCAN single point with band energies, 2 runs (13 atoms, 48 k-points): 9 s (bands at 70 k-points) and 16 s (bands at 393 k-points) on 16 vCPUs (AMD EPYC).", "r²SCAN single point with band energies (13 atoms, 48 k-points, bands at 1 k-point): 4 s on 4 vCPUs (AMD EPYC).", "Together these used 13 vCPU-minutes."]}}